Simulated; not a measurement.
{"formula": "CaNi4Cu", "space_group": "F-43m", "property": "electric field gradients and quadrupole couplings", "method": {"name": "r²SCAN", "program": "our DFT code", "known_error": "In our tests on 74 crystals, none a known magnet or with a U, 83 quadrupole couplings lay typically 10% from the measured ones, but small ones can be far off, and in four salts with nearly degenerate d orbitals Fe's Mössbauer splittings were mostly 1.6 to 3 times too large."}, "notes": ["The gradients are for atoms at rest. Vzz is the tensor's principal value of largest size. A coupling is the size of eQVzz/h, for the isotope's tabulated quadrupole moment Q (Stone, IAEA, INDC(NDS)-0833, 2021).", "The gradient at Ni is less sure than the known error says. In our repeats of gradients over 0.3 × 10²¹ V/m² that passed our other checks, our DFT code's and VASP's sizes differed by over a quarter at 17 of 48 sites of Ni and 12 of 44 of Ir, against 4% of all others.", "The gradients are those of the magnetic state, whose order, uneven filling of the orbitals or slight distortion can give a site a gradient or an asymmetry that the structure's symmetry forbids. Where it makes a site's atoms differ, the largest is given. An NQR line leaves out the hyperfine field of that order, which would split it.", "The remaining notes are on the crystal's structure and ground state.", "r²SCAN can give a metal moments that are too large, or that the real one lacks, and can choose the wrong order."], "structure": {"cell": {"a": 6.817}, "sites": [["Ca", "4a", 0, 0, 0], ["Ni", "16e", 0.6242, 0.6242, 0.6242], ["Cu", "4c", 0.25, 0.25, 0.25]], "relaxed_in": "r²SCAN", "starting_structure": "a calculated one from the Alexandria database"}, "values": {"sites": {"Ca": {"Vzz_1e21_V_per_m2": 0.0}, "Ni": {"Vzz_1e21_V_per_m2": -0.17, "asymmetry": 0.0, "Vzz_axis": "along ⟨111⟩", "isotope": "61Ni", "quadrupole_coupling_size_MHz": 0.674, "highest_NQR_line_MHz": 0.337}, "Cu": {"Vzz_1e21_V_per_m2": 0.0}}}, "ground_state": {"method": "r²SCAN", "program": "our DFT code", "energy_above_hull_meV_per_atom": 120, "magnetic_order": "ferromagnetic"}, "notes_on_the_results": {"notes": ["Among the atoms of Ni, Vzz lies along 4 different directions.", "By Löwdin's projections, Ni's d orbitals hold 8.87 electrons, and dxy + dx²−y² − (dxz + dyz)/2 − dz² is +0.19, with z along the axis of Vzz. These counts move charge from anions to cations, so they compare only between sites with like neighbours, and to about 0.03 electron. A positive imbalance makes Vzz more positive, but uneven p orbitals, which aren't counted, often outweigh it.", "The remaining notes are on the crystal's structure and ground state.", "The crystal lies 120 meV per atom above another structure of this formula, one built by analogy with a form of LaNi₄Cu, in space group P-6m2."]}, "run_times": {"this_property": ["Our DFT code, r²SCAN single point with electric field gradients (6 atoms, 17×17×17 k-mesh, spin-polarised): 83 s on 16 vCPUs (Intel Xeon).", "Our DFT code, r²SCAN single point with electric field gradients (6 atoms, 13×13×13 k-mesh, spin-polarised): 79 s on 4 vCPUs (Intel Xeon).", "Our DFT code, r²SCAN single point (6 atoms, 10×10×10 k-mesh, spin-polarised): 48 s on 4 vCPUs (Intel Xeon).", "Together these used 31 vCPU-minutes."]}}